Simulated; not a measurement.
{"formula": "BeSeO3·H2O", "space_group": "P2_12_12_1", "property": "spin–orbit splittings at the band edges", "method": {"name": "r²SCAN with spin–orbit coupling", "program": "dft", "known_error": "In our tests on 11 semiconductors with no atom heavier than tellurium, r²SCAN's split-off energies were typically 5% under the measured ones (in Carrier and Wei, arXiv:cond-mat/0403409), while its gaps are usually too narrow, and its spin splittings have had only one test against measurement (Sakano et al., arXiv:1205.3005)."}, "notes": ["The bands, and so the gap, were made self-consistent with spin–orbit coupling, with no atom moved.", "Coordinates of k are in the reciprocal axes of the conventional cell.", "The remaining notes are on the crystal's structure and ground state.", "The gap in r²SCAN is typically 20 to 30% too narrow, by our tests."], "structure": {"cell": {"a": 5.593, "b": 7.524, "c": 7.819}, "sites": [["Be", "4a", 0.114, 0.2383, 0.2323], ["H", "4a", 0.1325, 0.5918, 0.5588], ["H", "4a", 0.2269, 0.5381, 0.1845], ["Se", "4a", 0.2077, 0.0842, 0.5764], ["O", "4a", 0.091, 0.0874, 0.0836], ["O", "4a", 0.1614, 0.767, 0.2117], ["O", "4a", 0.21, 0.8302, 0.8841], ["O", "4a", 0.2336, 0.4152, 0.142]], "relaxed_in": "r²SCAN", "starting_structure": "a calculated one from the Materials Project"}, "values": {"r²SCAN_gap_without_the_coupling_eV": 5.45, "r²SCAN_gap_with_the_coupling_eV": 5.44, "valence_top_at": "Γ", "conduction_bottom_at": "near k = (0.04, 0, 0)", "valence_spin_splitting_meV": 0, "valence_spin_splitting_coefficient_α_eV_Å": "under 0.05", "conduction_spin_splitting_meV": 6, "conduction_spin_splitting_coefficient_α_eV_Å": 0.07}, "ground_state": {"method": "r²SCAN", "program": "dft", "energy_above_hull_meV_per_atom": 0, "magnetic_order": "none"}, "notes_on_the_results": {"notes": ["Without the coupling, neither edge is a threefold level that lies clear of the other bands, so no split-off energy is given.", "Spins at the valence edge: the band's two branches lie within 1 meV of each other. Near Γ they have no splitting that is linear in k, or one with a coefficient under 0.05 eV Å.", "Spins at the conduction edge: the band's two branches lie 6.2 meV apart. The edge lies 0.047 Å⁻¹ from Γ, where time reversal makes them meet, and 1.5 meV lower than the band there. Near Γ they part by 2αk, with a linear coefficient α of 0.07 eV Å across [0 0 1] and next to nothing along it. The spins point towards the point or away from it, in a radial pattern. Their component along any one axis makes up at most 66% of their squared length, with each direction of k weighted by its splitting squared. By the same measure, Rashba's pattern makes up 0%."]}, "run_times": {"this_property": ["r²SCAN+SOC single point with band energies (32 atoms, 36 k-points, with a search for the band edges over many further k-points): 92 s on 16 vCPUs (AMD EPYC)."]}}